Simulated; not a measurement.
{"formula": "LiCuInF6", "space_group": "P4_2nm", "property": "refractive index and optical absorption", "method": {"name": "r²SCAN by independent particles, moved to HSE06's gap, without excitons, local fields, phonons or spin–orbit coupling", "program": "dft", "known_error": "We have no test on magnets, and in our tests on 54 other crystals with direct gaps over 1.2 eV, it missed the refractive index measured below the gap by 3% on average."}, "notes": ["Spin–orbit coupling, which is left out, may change the gap and this spectrum.", "The onsets share the error of HSE06's gap. In our tests on 44 magnetic insulators of 3d metals, HSE06 missed the measured gap, mostly an edge of absorption, by 0.7 eV on average, and was usually too wide.", "The remaining notes are on the crystal's structure and ground state.", "r²SCAN can choose the wrong magnetic order, or give one to a crystal that really has none."], "caution": "Some of these results are doubtful; see the notes after them.", "values": {"refractive_index_at_long_wavelengths": 1.47, "electronic_permittivity": 2.16, "refractive_index_at_589_nm": 1.48, "birefringence_at_long_wavelengths": 0.006, "birefringence_at_589_nm": 0.006, "abbe_number": 85, "onset_of_direct_absorption_at_1_per_μm_eV": 4.49, "onset_above_band_gap_eV": 0.03, "onset_of_direct_absorption_at_10_per_μm_eV": 6.23, "direct_absorption_at_589_nm_per_μm": 0, "efficiency_of_an_ideal_solar_cell_0.5_μm_thick_by_direct_absorption_percent": 0.0}, "structure": {"cell": {"a": 4.679, "c": 9.654}, "sites": [["Li", "2a", 0, 0, 0], ["Cu", "2a", 0, 0, 0.3283], ["In", "2a", 0, 0, 0.6596], ["F", "4c", 0.1915, 0.1915, 0.1595], ["F", "4c", 0.2027, 0.2027, 0.4939], ["F", "4c", 0.2102, 0.2102, 0.8262]], "relaxed_in": "r²SCAN", "starting_structure": "a calculated one from the Alexandria database"}, "ground_state": {"method": "r²SCAN", "program": "dft", "energy_above_hull_meV_per_atom": 28, "magnetic_order": "antiferromagnetic"}, "notes_on_the_results": {"notes": ["Every transition is moved up by 3.35 eV, which makes the least direct gap 4.47 eV, as in HSE06. That is also its band gap.", "The transition across r²SCAN's least direct gap is forbidden or nearly so: its Kane energy 2|p|²/m is under 0.01 eV. No transition at that point up to 3.0 eV higher has a mean Kane energy of 1 eV.", "Some polarisation reaches 1 per μm at 4.47 eV, but from 5.54 to 6.18 eV none does, and only at 6.25 eV do they all. By axis, it is first reached at 4.49 eV across c and 4.50 eV along c. In between, the strongest absorption falls back to 0.00 per μm, at 4.73 eV.", "Up to 11 eV, the mean ε₂, smoothed by 0.1 eV, has peaks of 0.37 at 6.3 eV, 0.68 at 8.0 eV, 1.1 at 9.2 eV and 0.90 at 10.3 eV.", "The shift exceeds the gap that it corrects, so the strength of the absorption near the edge is uncertain. Where that absorption is strong, the index is uncertain too, even at long wavelengths. In a magnet one shift for all transitions is crude, and those within an ion's own shell, which colour many such crystals, are missing.", "A weaker band lies below the main absorption, and the onset at 1 per μm may be either's.", "The remaining notes are on the crystal's structure and ground state.", "Without a U, the gap in r²SCAN of a compound with moments on an open d shell can be several times too narrow."]}, "run_times": {"this_property": ["HSE06 single point with band energies (36 atoms, 45 k-points, bands at 7 k-points, spin-polarised): 3.2 min on 32 vCPUs (Intel Xeon).", "r²SCAN single point with independent-particle optics (36 atoms, 96 k-points, 251 bands, k·p interpolation between the k-points, spin-polarised): 4.2 min on 16 vCPUs (Intel Xeon).", "r²SCAN single point with independent-particle optics (36 atoms, 96 k-points, 1 k-point for the optics, 45 empty bands, spin-polarised): 2.0 min on 16 vCPUs (Intel Xeon).", "Together these used 3.4 vCPU-hours."]}}